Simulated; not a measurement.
{"subject": "Diffusion of one Ti adatom on monolayer WS₂ under 3% of biaxial tension", "series": ["Adatoms on monolayer WS₂ under 3% of biaxial tension, in which the adatom changes", "Ti adatoms on monolayer WS₂, under strain, in which the biaxial strain changes"], "substrate": "The cell has W₁₆S₃₂ and one adatom, in 13.06 × 13.06 Å at 60°, and is 18.6 Å high. The sheet is free-standing, with no atom held, and its unstrained r²SCAN+rVV10 lattice constant is 3.170 Å. The clean slab was relaxed in each semilocal method, also from one random shake, which found nothing lower by over 0.02 eV.", "method": {"r²SCAN+rVV10": "Plane-wave PAW in the DFT code, with a cutoff of 450 eV (the middle of a smooth one), 2 × 2 k-points centred on Γ, Gaussian smearing of 0.01 eV extrapolated to zero, and a dipole correction. Spin is collinear, with a free moment. Each site and saddle is converged to 0.03 eV/Å on DFT's own forces, and each saddle's DFT curvature along its path is negative or nearly zero, unless a doubt says otherwise. Forces had an SCF tolerance of 1e-6 eV an atom, which is looser than the default. Each energy had the default, and the program's search for lower electronic states.", "rev-vdW-DF2": "Converged in the same way at its own lattice constant (+0.1%), with a cutoff of 420 eV. Its points began at r²SCAN+rVV10's, and it had no search of its own for other sites or paths.", "PBEsol": "Converged in the same way at its own lattice constant (-0.8%), with a cutoff of 420 eV. Its points began at r²SCAN+rVV10's, and it had no search of its own for other sites or paths.", "HSE06+D3(BJ)": "Single points on r²SCAN+rVV10's structures, at 420 eV, with the search for lower electronic states. D3 has its published weights, under which its coefficients can jump along a path, so the barriers are HSE06's without it. Only each route's highest saddle was repeated.", "search": "The learned potential PET-MAD-S v1.6.0 and then PET-OMat-S v1.0.0, corrected to this case's 26 r²SCAN+rVV10 points, proposed the structures. From 6 unlike places it found 2 sites and traced 2 paths between sites. Exchange with the surface's atoms isn't covered. Every energy here is DFT's, but which sites a saddle joins, and the stability of each point in other directions, rest on that corrected potential.", "left_out": "The energies have no zero-point or thermal part, and no spin–orbit coupling. The cell is neutral, and the surface has no defects but those named."}, "known_errors": ["Against 87 measured barriers on flat faces, mostly of metals, r²SCAN+rVV10's median error is 26% (0.08 eV), more often too high than too low, which misses our mark of 20%. Between cases that share an adatom or a substrate and differ by over 0.1 eV, it has the right order in 169 of 186 pairs, with a mean error of 47% of the mean difference. The measurements have errors too, and those of different laboratories sometimes differ severalfold. Only 9 of them aren't on metals (Ge(001), Si(001), TiO2(110), graphene), and there the median error is 31% (0.09 eV), or 26% in PBEsol.", "Against 26 measured adsorption energies of metal atoms, nearly all on metals, r²SCAN+rVV10's median error is 26% (0.53 eV; always guessing the measured median gives 15%), and it binds too strongly in 21. That misses our mark of 10%.", "A harder search from other starts, begun on another potential, was made for 10 random cases of this sort. It changed 1 of 8 barriers by over 0.03 eV (+0.03 eV), and 1 more had a value in only one of the searches. Rearranged structures are only met by chance, and it met one over 0.1 eV below the usual search's lowest in none of those cases. In one its lowest site was 0.4 eV (15%) higher.", "In 5 random cases on sheets, a wider cell changed barriers by a mean of 0.01 eV (2% of their mean size) and at most 0.02 eV, and adsorption energies by a mean of 0.03 eV (1% of their mean size) and at most 0.08 eV. In 1 case the larger cell gave no barrier."], "meanings": "An adsorption energy is from the clean slab and the free atom, and is negative where the atom binds. A barrier for hopping is the highest saddle on the lowest route that was found from the adatom's lowest site to a copy of it, less that site's energy. A structure counts as rearranged, and not as a site, if an atom of the slab has left its place, or if the adatom lies over 2 Å below where it would touch the slab from above (by covalent radii).", "doubts": ["Some of these results are doubtful; see the notes after them."], "energies_eV": {"barrier for hopping, in the easiest direction": {"r²SCAN+rVV10": 0.454, "HSE06": 0.404}, "adsorption energy": {"r²SCAN+rVV10": -2.053, "HSE06+D3(BJ)": -2.068}}, "agreement_between_methods": ["The barrier for hopping spans 0.235 eV among these 4 methods, or 46% of their mean size.", "The adsorption energy spans 0.614 eV among these 4 methods, or 27% of their mean size.", "They agree on the sign of each energy that more than one of them gives."], "rates_per_second": {"about": "At 25, 100, 250 and 400 °C, for crossing one copy of that saddle from the site that its barrier counts from, by transition-state theory with no tunnelling or recrossing. Every method takes r²SCAN+rVV10's prefactors, which treat the adatom alone, on a held slab, as a quantum harmonic oscillator. The prefactors haven't been checked against measurements, and an error of 0.1 eV in a barrier changes a rate 49-fold at 25 °C and 5.6-fold at 400 °C.", "hopping, in the easiest direction": {"prefactor": "5.9e12, 5.8e12, 5.7e12, 5.7e12 (from vibrations of 4.7, 5.2 and 6.1 THz at the site, and 4.9 and 5.4 THz across the saddle)", "r²SCAN+rVV10": "1.2e5, 4.3e6, 2.4e8, 2.3e9", "rev-vdW-DF2": "4.2e3, 2.9e5, 3.5e7, 5.1e8", "PBEsol": "9.3e1, 1.4e4, 4.0e6, 9.4e7", "HSE06": "8.7e5, 2.0e7, 7.3e8, 5.4e9", "fastest_over_slowest": "9.4e3, 1.5e3, 1.8e2, 57"}}, "routes_in_r²SCAN+rVV10": {"barrier for hopping, in the easiest direction": "Routes of this height span the whole plane. On the corrected potential one of them has 2 moves, of 1.9 and 1.9 Å, and advances by (-1.6, -2.8) Å."}, "sites_and_saddles_in_r²SCAN+rVV10": {"lowest site": {"place": "the site above W", "nearest_neighbours_A": "2 S at 2.37, 1 S at 2.43, 1 W at 2.94", "height_over_the_clean_slab's_outermost_atom_A": 1.43, "most_displaced_atom_of_the_slab": "S, by 0.09 Å", "adatom's_Bader_charge_e": 1.15, "adatom's_Hirshfeld_moment_muB": 2.19, "cell's_moment_muB": 4.0, "highest_filled_and_lowest_empty_level_at_the_sampled_k_points_from_the_vacuum_eV": {"r²SCAN+rVV10": [-3.58, -3.37], "HSE06+D3(BJ)": [-3.56, -3.2]}, "atoms_around_the_adatom_A": "Ti 0.00 0.00 0.00; S -1.71 0.89 -1.39; S 1.71 0.88 -1.39; S 0.00 -1.98 -1.41; W 0.00 -0.04 -2.94; S 0.00 3.70 -1.42; S -3.29 -1.97 -1.43; S 3.29 -1.97 -1.43"}, "saddle of the hop": {"energy_over_the_lowest_site_eV": 0.454, "place": "0.6 Å from a hexagon's centre", "nearest_neighbours_A": "2 S at 2.36, 1 S at 2.83, 1 W at 3.31", "height_over_the_clean_slab's_outermost_atom_A": 1.55, "most_displaced_atom_of_the_slab": "S, by 0.11 Å", "adatom's_Bader_charge_e": 1.03, "adatom's_Hirshfeld_moment_muB": 2.42, "cell's_moment_muB": 4.0, "adatom's_rough_share_of_the_motion_along_the_path": 0.95, "atoms_around_the_adatom_A": "Ti 0.00 0.00 0.00; S 1.74 -0.36 -1.55; S -1.74 -0.36 -1.55; S 0.00 2.39 -1.51; W 0.00 -1.29 -3.05; S 0.00 -3.19 -1.53; W 1.66 1.51 -3.09; W -1.66 1.51 -3.09"}, "other site 1": {"energy_over_the_lowest_site_eV": 0.264, "place": "a hexagon's centre", "nearest_neighbours_A": "3 S at 2.30, 3 W at 3.20", "height_over_the_clean_slab's_outermost_atom_A": 1.12, "most_displaced_atom_of_the_slab": "S, by 0.17 Å", "adatom's_Bader_charge_e": 1.22, "adatom's_Hirshfeld_moment_muB": 1.91, "cell's_moment_muB": 4.0, "atoms_around_the_adatom_A": "Ti 0.00 0.00 0.00; S -1.77 -1.02 -1.06; S 0.00 2.04 -1.06; S 1.77 -1.02 -1.06; W -1.62 0.94 -2.59; W 0.00 -1.87 -2.59; W 1.63 0.94 -2.59; S 0.00 -3.80 -1.11; S -3.29 1.90 -1.11; S 3.29 1.90 -1.11"}}, "clean_surface": {"band_edges_on_a_Γ_centred_3x3_mesh_from_the_vacuum_eV": {"r²SCAN+rVV10": [-5.75, -4.52], "HSE06+D3(BJ)": [-5.95, -4.36]}, "the_same_at_the_k_points_of_the_adatom's_runs,_which_can_miss_the_edges": {"r²SCAN+rVV10": [-5.75, -4.23], "HSE06+D3(BJ)": [-5.95, -4.04]}}, "free_atom": {"moment_muB": {"r²SCAN+rVV10": 4.0, "rev-vdW-DF2": 3.5, "PBEsol": 4.0, "HSE06+D3(BJ)": 2.0}, "note": "Each is that method's lowest state, while the real atom has 2 unpaired electrons (by ASE's table)."}, "notes_on_the_results": {"doubts": ["In r²SCAN+rVV10 the saddle of the hop and other site 1 have partly filled or nearly touching levels, so the energy and moment there may depend on the cell and the k-mesh, and no polaron was sought.", "For the saddle of the hop, the program warned in HSE06+D3(BJ) of excitonic instability.", "For the saddle of the hop, the program warned in HSE06+D3(BJ) that the state's uneven filling of the k-points may be an artefact of exact exchange.", "In HSE06+D3(BJ) the saddle of the hop has partly filled or nearly touching levels, so the energy and moment there may depend on the cell and the k-mesh, and no polaron was sought."]}, "run_times": ["r²SCAN+rVV10 scan of a sheet's lattice constant in the DFT code (3 atoms): 13 s on 8 vCPUs (AMD EPYC).", "r²SCAN+rVV10 relaxation of a clean slab (48 atoms): 110 s on 16 vCPUs (AMD EPYC).", "search for sites and paths on the learned potential PET-MAD-S v1.6.0 (49 atoms): 90 s on 8 vCPUs (AMD EPYC).", "r²SCAN+rVV10 single points that steer the search in the DFT code, 4 runs (49 atoms): 11 to 19 s each on one H100.", "search for sites and paths on the learned potential PET-OMat-S v1.0.0, corrected to the DFT points so far, 3 runs (49 atoms): 76 to 89 s each on 8 vCPUs (AMD EPYC, Intel Xeon).", "r²SCAN+rVV10 points that settle a minimum, and its search for lower states, in the DFT code, 2 runs (49 atoms): 36 to 47 s each on one H100.", "r²SCAN+rVV10 points that settle a saddle, and its search for lower states, in the DFT code (49 atoms): 65 s on one H100.", "r²SCAN+rVV10 single point of a clean slab, with the search for lower states, in the DFT code (48 atoms): 198 s on 16 vCPUs (Intel Xeon).", "r²SCAN+rVV10 states of a free atom in the DFT code (1 atoms): 146 s on 8 vCPUs (AMD EPYC).", "r²SCAN+rVV10 single point of a clean slab, for its band edges, in the DFT code (48 atoms): 8 s on one H100.", "r²SCAN+rVV10 single points for the adatom's vibrations in the DFT code, 2 runs (49 atoms): 22 to 29 s each on one H100.", "rev-vdW-DF2 scan of a sheet's lattice constant in the DFT code (3 atoms): 23 s on 8 vCPUs (AMD EPYC).", "rev-vdW-DF2 relaxation of a clean slab, 2 runs (48 atoms): 14 to 92 s each on 16 vCPUs (AMD EPYC, AMD EPYC 9755).", "rev-vdW-DF2 single point of a clean slab, with the search for lower states, in the DFT code (48 atoms): 46 s on 16 vCPUs (AMD EPYC).", "rev-vdW-DF2 states of a free atom in the DFT code (1 atoms): 72 s on 8 vCPUs (AMD EPYC).", "rev-vdW-DF2 points that settle a minimum, and its search for lower states, in the DFT code, 2 runs (49 atoms): 40 to 51 s each on one H100.", "rev-vdW-DF2 points that settle a saddle, and its search for lower states, in the DFT code (49 atoms): 44 s on one H100.", "PBEsol scan of a sheet's lattice constant in the DFT code (3 atoms): 12 s on 8 vCPUs (AMD EPYC).", "PBEsol relaxation of a clean slab, 2 runs (48 atoms): 10 to 62 s each on 16 vCPUs (AMD EPYC, AMD EPYC 9755).", "PBEsol single point of a clean slab, with the search for lower states, in the DFT code (48 atoms): 61 s on 16 vCPUs (Intel Xeon).", "PBEsol states of a free atom in the DFT code (1 atoms): 24 s on 8 vCPUs (AMD EPYC).", "PBEsol points that settle a minimum, and its search for lower states, in the DFT code, 2 runs (49 atoms): 27 to 73 s each on one H100.", "PBEsol points that settle a saddle, and its search for lower states, in the DFT code (49 atoms): 47 s on one H100.", "HSE06+D3(BJ) single point of a clean slab, with the search for lower states, in the DFT code (48 atoms): 33 s on one H100.", "HSE06+D3(BJ) states of a free atom in the DFT code (1 atoms): 34 s on 8 vCPUs (AMD EPYC).", "HSE06+D3(BJ) single point of a clean slab, for its band edges, in the DFT code (48 atoms): 16 s on one H100.", "HSE06+D3(BJ) single points, with the search for lower states, in the DFT code (49 atoms): 77 s on one H100."]}